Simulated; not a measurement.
{"formula": "Y3ZrZn2", "space_group": "P4/mmm", "property": "a calculation that gave no result", "of": {"calculation": "magnetocrystalline anisotropy", "settings": {"functional": "r2SCAN", "self-consistent": false}}, "method": {"name": "magnetocrystalline anisotropy, for the crystal as relaxed in r²SCAN", "program": "dft"}, "notes": ["The remaining notes are on the crystal's structure and ground state.", "r²SCAN can give a metal moments that are too large, or that the real one lacks, and can choose the wrong order."], "structure": {"cell": {"a": 3.512, "c": 11.886}, "sites": [["Y", "1a", 0, 0, 0], ["Y", "2g", 0, 0, 0.307], ["Zr", "1d", 0.5, 0.5, 0.5], ["Zn", "2h", 0.5, 0.5, 0.1526]], "relaxed_in": "r²SCAN", "starting_structure": "a calculated one from the Alexandria database"}, "ground_state": {"method": "r²SCAN", "program": "dft", "energy_above_hull_meV_per_atom": 69, "magnetic_order": "antiferromagnetic"}, "notes_on_the_results": {"notes": ["The anisotropy is not settled, since the spins' response to spin–orbit coupling could not be solved."]}, "run_times": {"this_calculation": ["r²SCAN single point with force-theorem magnetic anisotropy, stopped by an error (12 atoms, 128 k-points, spin-polarised): 57 s on 16 vCPUs (AMD EPYC)."]}}